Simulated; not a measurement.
{"formula": "CaNiPd3O8", "space_group": "R-3m", "property": "orbital make-up of the electronic states", "method": {"name": "r²SCAN+U (U = 2.4 eV on Ni), with Löwdin's projections of the states", "program": "our DFT code", "known_error": "In our tests on eleven compounds of Cr to Ni, VASP's U, which acts on other orbitals than our DFT code's, gave the d states 1 to 9 points more of the valence edge, in one made the lowest empty state another band's, and moved the d states' centre up by up to 0.4 eV and the anion's p down by up to 0.6 in the five where those were compared, while another choice of orbitals often changes a share by 10 to 60% of itself."}, "notes": ["Our DFT code projects the states on free atoms' orbitals, made orthogonal by Löwdin's method, and our own script averages over energy, so counts and shares are approximate.", "A shell's centre is the mean energy of the middle 80% of its filled states, over all its element's atoms, and its marks are the means around their 10% and 90% points. Its count includes its share of the bonds, so a formally empty shell has one too.", "What a shell has below the lowest energy that is counted, as in the 2s bands of N, O and F, is left out, so its count can be short.", "Energies are from the valence-band top, and states are counted down to −12 eV. A shell may have gaps between its marks, so its centre is a mean and needn't be a level. Weight in a distant band can pull a mark far out, and the centre too.", "The U lowers the filled states of the shell that it acts on and raises the empty ones, so these figures depend on its size.", "The shares of the highest filled and the lowest empty state are means over any states that are degenerate with them. Those within 0.3 eV can differ, since a flatter band nearby can outweigh that state.", "The rest of the states lies in shells that aren't named, such as most elements' outer s, or in no orbital, as between the atoms. Most metals' empty p shells aren't projected on, so their neighbours' counts and shares take in part of that weight.", "The empty d shell of Ca is projected on for the shares, and not for the counts.", "The d shell of Ca is wide enough to take in part of the neighbours' states, so its weight in the filled states can be too high.", "The remaining notes are on the crystal's structure and ground state.", "In our tests on oxides of divalent Mn or Ni, the gap in r²SCAN with a U was mostly too narrow, by up to 1.8 eV.", "r²SCAN+U can choose the wrong magnetic order, or give one to a crystal that really has none."], "structure": {"cell": {"a": 6.049, "c": 16.507}, "sites": [["Ca", "3a", 0, 0, 0], ["Ni", "3b", 0, 0, 0.5], ["Pd", "9d", 0.5, 0, 0.5], ["O", "6c", 0, 0, 0.227], ["O", "18h", 0.1605, 0.8395, 0.1032]], "relaxed_in": "r²SCAN+U (U = 2.4 eV on Ni)", "starting_structure": "a calculated one, made by putting other elements into a structure from the Materials Project or the Crystallography Open Database and relaxing it with the learned potential PET-OMat"}, "values": {"filled_shells": {"Ni 3d": {"electrons_per_atom": 8.2, "centre_eV": -2.28, "lower_mark_eV": -5.0, "upper_mark_eV": -0.6}, "Pd 4d": {"electrons_per_atom": 7.9, "centre_eV": -3.75, "lower_mark_eV": -6.2, "upper_mark_eV": -0.8}, "O 2p": {"electrons_per_atom": 4.9, "centre_eV": -3.06, "lower_mark_eV": -5.9, "upper_mark_eV": -0.7}}, "shares_within_0.3_eV_of_the_valence_band_top_percent": {"O 2p": 62, "Pd 4d": 18, "Ni 3d": 16, "Ca 3d": 1, "the rest": 3}, "shares_within_0.3_eV_of_the_conduction_band_bottom_percent": {"Pd 4d": 45, "O 2p": 45, "Ca 3d": 1, "the rest": 8}, "shares_of_the_highest_filled_state_percent": {"O 2p": 66, "Ni 3d": 21, "Pd 4d": 10, "Ca 3d": 1, "the rest": 2}, "shares_of_the_lowest_empty_state_percent": {"Pd 4d": 47, "O 2p": 42, "Ca 3d": 2, "Ni 3d": 1, "the rest": 9}}, "ground_state": {"method": "r²SCAN+U", "program": "our DFT code", "energy_above_hull_meV_per_atom": 1, "magnetic_order": "antiferromagnetic"}, "run_times": {"this_property": ["Our DFT code, r²SCAN+U single point with density of states, 2 runs (26 atoms, 75 k-points, 726-point k-mesh for the density of states, spin-polarised): 3.3 to 3.9 min each on 16 vCPUs (AMD EPYC).", "Of these, the runs added for the analysis of the shells (methods run: r²SCAN+U) used 62 vCPU-minutes.", "Of these, the runs added for the analysis of the band edges (methods run: r²SCAN+U) used 53 vCPU-minutes.", "A calculation may also rest on runs that weren't added for it."]}}